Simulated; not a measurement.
{"formula": "Cu7Zn4Ge", "space_group": "P-1", "property": "electric field gradients and quadrupole couplings", "method": {"name": "r²SCAN", "program": "dft", "known_error": "In our tests on 74 crystals, 83 quadrupole couplings of various elements lay typically 10% from the measured ones, and within 25% four times in five, though small ones can be far off."}, "notes": ["The gradients are for atoms at rest. Vzz is the tensor's principal value of largest size. A coupling is the size of eQVzz/h, for the isotope's tabulated quadrupole moment Q (Stone, IAEA, INDC(NDS)-0833, 2021). A site's number counts its element's sites in the structure's order."], "caution": "Some of these results are doubtful; see the notes after them.", "values": {"sites": {"Cu1": {"Vzz_1e21_V_per_m2": -2.89, "asymmetry": 0.71, "Vzz_axis": "at 88° to its shortest bond (to Ge)", "isotope": "63Cu", "quadrupole_coupling_size_MHz": 15.4, "highest_NQR_line_MHz": 8.32}, "Cu2": {"Vzz_1e21_V_per_m2": -1.85, "asymmetry": 0.92, "Vzz_axis": "at 88° to its shortest bond (to Zn)", "isotope": "63Cu", "quadrupole_coupling_size_MHz": 9.86, "highest_NQR_line_MHz": 5.58}, "Cu3": {"Vzz_1e21_V_per_m2": 1.37, "asymmetry": 0.76, "Vzz_axis": "at 30° to its shortest bond (to Zn)", "isotope": "63Cu", "quadrupole_coupling_size_MHz": 7.28, "highest_NQR_line_MHz": 3.97}, "Cu4": {"Vzz_1e21_V_per_m2": 1.14, "asymmetry": 0.63, "Vzz_axis": "at 77° to its shortest bond (to Cu)", "isotope": "63Cu", "quadrupole_coupling_size_MHz": 6.08, "highest_NQR_line_MHz": 3.24}, "Zn1": {"Vzz_1e21_V_per_m2": 0.98, "asymmetry": 0.36, "isotope": "67Zn", "quadrupole_coupling_size_MHz": 2.88, "highest_NQR_line_MHz": 0.843}, "Zn2": {"Vzz_1e21_V_per_m2": 1.11, "asymmetry": 0.41, "isotope": "67Zn", "quadrupole_coupling_size_MHz": 3.28, "highest_NQR_line_MHz": 0.953}, "Ge": {"Vzz_1e21_V_per_m2": 1.65, "asymmetry": 0.34, "isotope": "73Ge", "quadrupole_coupling_size_MHz": 7.81, "highest_NQR_line_MHz": 1.29}}}, "structure": {"cell": {"a": 4.558, "b": 5.137, "c": 6.876, "alpha": 76.29, "beta": 72.76, "gamma": 88.92}, "sites": [["Cu", "1a", 0, 0, 0], ["Cu", "2i", 0.1647, 0.4173, 0.3349], ["Cu", "2i", 0.3315, 0.8306, 0.6709], ["Cu", "2i", 0.4981, 0.2488, 0.9984], ["Zn", "2i", 0.1729, 0.9216, 0.333], ["Zn", "2i", 0.3364, 0.329, 0.662], ["Ge", "1c", 0, 0.5, 0]], "relaxed_in": "r²SCAN", "starting_structure": "a calculated one from the Alexandria database"}, "ground_state": {"method": "r²SCAN", "program": "dft", "energy_above_hull_meV_per_atom": 39, "magnetic_order": "none"}, "notes_on_the_results": {"notes": ["At Cu1, a coarser mesh of k-points changes the gradient by 5%.", "At Cu2, a coarser mesh of k-points changes the gradient by 6%.", "At Cu3, a coarser mesh of k-points changes the gradient by 10%.", "At Cu4, a coarser mesh of k-points changes the gradient by 9%.", "By Löwdin's projections, Cu1's d orbitals hold 9.78 electrons, and dxy + dx²−y² − (dxz + dyz)/2 − dz² is −0.03, with z along the axis of Vzz; Cu2's d orbitals hold 9.80 electrons, and dxy + dx²−y² − (dxz + dyz)/2 − dz² is −0.02, with z along the axis of Vzz; Cu3's d orbitals hold 9.80 electrons, and dxy + dx²−y² − (dxz + dyz)/2 − dz² is +0.01, with z along the axis of Vzz. These counts move charge from anions to cations, so they compare only between sites with like neighbours, and to about 0.03 electron. A positive imbalance makes Vzz more positive, but uneven p orbitals, which aren't counted, often outweigh it.", "At Zn1, Zn2 and Ge, a coarser mesh of k-points may change the gradient by up to a quarter, or by 0.04 × 10²¹ V/m² where it is small.", "Where the asymmetry is near 1, Vzz's sign and axis say little."]}, "run_times": {"this_property": ["r²SCAN single point with electric field gradients, 2 runs (12 atoms): 36 s (672 k-points) and 63 s (1,386 k-points) on 16 vCPUs (AMD EPYC).", "r²SCAN single point (12 atoms, 630 k-points): 43 s on 16 vCPUs (AMD EPYC).", "Together these used 38 vCPU-minutes."]}}